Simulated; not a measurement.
{"formula": "Mn2Ge", "space_group": "Pnma", "property": "a calculation that gave no result", "of": {"calculation": "magnetocrystalline anisotropy", "settings": {"functional": "r2SCAN", "self-consistent": false}}, "method": {"name": "magnetocrystalline anisotropy, for the crystal as relaxed in r²SCAN", "program": "dft"}, "notes": ["The remaining notes are on the crystal's structure and ground state.", "r²SCAN can give a metal moments that are too large, or that the real one lacks, and can choose the wrong order.", "r²SCAN's large moments on Mn made several metals' volumes over 5% too large in our tests."], "structure": {"cell": {"a": 6.089, "b": 3.828, "c": 7.711}, "sites": [["Mn", "4c", 0.047, 0.25, 0.1912], ["Mn", "4c", 0.1469, 0.25, 0.5591], ["Ge", "4c", 0.238, 0.25, 0.8751]], "relaxed_in": "r²SCAN", "starting_structure": "a calculated one from the Open Quantum Materials Database"}, "ground_state": {"method": "r²SCAN", "program": "dft", "energy_above_hull_meV_per_atom": 13, "magnetic_order": "antiferromagnetic"}, "notes_on_the_results": {"notes": ["The anisotropy is not settled, since the spins' response to spin–orbit coupling comes out unstable. An unstable response may be the method's fault, or the calculated collinear order may be no minimum."]}, "run_times": {"this_calculation": ["r²SCAN single point with force-theorem magnetic anisotropy, stopped by an error, 3 runs (12 atoms, 216 k-points, spin-polarised): 54 s to 2.0 min each on 16 vCPUs (Intel Xeon), summing to 4.4 min."]}}